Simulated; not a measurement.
{"material": "amorphous SiO₂/largely crystalline HfO₂ with an oxide layer of 75% Ti and 25% Lu", "family": "dipole layers between amorphous silica and largely crystalline hafnia", "design": {"dopant": "Ti", "codopant": "Lu", "share": 25}, "added_cations_1e14_per_cm2": {"Lu": 1.81, "Ti": 5.44}, "method": "Learned potentials made this structure. NEP89 quenched the two films, and PET-MAD relaxed them, and then, with every mass set to 25 u, melted the middle of the stack at 5000 K, held it at 3200 K for 4.5 ps, cooled it to 1400 K in 9 ps and then to 100 K, and relaxed it. r²SCAN at 500 eV (PAW, Γ point, dipole correction) then relaxed it for up to 12 steps, towards 0.12 eV/Å. Atoms tagged 0 stayed where the potentials put them, and those tagged 2 moved as one body. The undoped stacks' and crystalline oxides' values were calculated beforehand in the DFT code, with the same PAW files. A threshold shift is the vacuum step of a blank, which is the same stack with a layer of HfO₂, less this stack's.", "check_against_measurements": "This method missed its check: for six elements, differences between mean shifts were 0.32 V off, where 0.25 was allowed and predicting no change gives 0.44. That supports a large change's direction, and not its size. The other quantities are unchecked. No measured shift was compared for Lu. Measured with Ti alone, in other stacks: about +0.25 V for 1 nm of its oxide (Maeng et al., Applied Physics Letters 96, 082905, 2010).", "limits": "There is no silicon channel, gate metal or fixed charge, and the layer was put at the interface by hand. The potentials have no explicit long-range electrostatics. PET-MAD's energies favour large dipoles more than r²SCAN's do, so it probably exaggerates differences between layers. The slab's free faces can set its gap. The melt's height is fixed by an assumed volume for each oxide, which the added thickness mostly repeats.", "note": "This is one small glass. Its step scatters from glass to glass by 0.6 to 1.2 V, depending on the layer, so only the mean of many is a prediction. A state's shares are as the DFT code divides it among the atoms, and another division would give other shares.", "zero_of_the_shifts": "The blank only adds HfO₂ to HfO₂, which should shift nothing, yet its vacuum step lies 0.26 ± 0.05 V from that of the stack with no layer, for an unknown cause. So the zero of these shifts is unsure by about that much, and those from the blank were mostly more negative than the measured ones. This layer's mean shift is negative from the blank and positive from the stack with no layer, so the calculation doesn't show which way it moves a threshold.", "threshold_shift_of_all_cells_V": {"mean": -0.099, "standard_error": 0.064, "cells": 126, "mean_from_the_stack_with_no_layer": 0.167}, "r2SCAN": {"vacuum_step_hafnia_less_silica_eV": -2.49, "slab_gap_eV": 3.109, "highest_filled_state_shares": {"Si": 0.03, "O": 0.92, "Hf": 0.0, "Ti": 0.01, "Lu": 0.04}, "lowest_empty_state_shares": {"Si": 0.0, "O": 0.19, "Hf": 0.06, "Ti": 0.75, "Lu": 0.0}, "threshold_shift_V": 0.964, "largest_force_left_eV_per_angstrom": 0.093, "dopants": {"Lu": {"effective_coordination_number": 4.79, "oxygen_bond_angstrom": 2.2, "share_of_its_oxygens_on_Si": 0.56, "share_of_its_oxygens_on_Hf": 0.33}, "Ti": {"effective_coordination_number": 4.21, "oxygen_bond_angstrom": 1.867, "share_of_its_oxygens_on_Si": 0.31, "share_of_its_oxygens_on_Hf": 0.58}}, "Si_O_Si_bridges": 41, "oxygens_on_one_Si": 14, "O_O_bonds": 0}, "structure_from_the_learned_potentials": {"cell_angstrom": [10.5, 10.5, 29.0], "elements": "Si Si O O Si O Si O Si Si O O O O O O Si O O Si O O Si O O O O O Si O O O O Si O O Si Si O O Si O Si Si O O Si Si O O O O O O Si O O O O O O O Si O O Si O Si Si O O Si O O O Hf Hf O Hf Hf O Hf Hf O O O O O O Hf O O O O O O O O O Hf Hf O O O Hf Hf O O O Hf O O O O Hf O Hf O O Hf Hf O Hf Hf Hf Hf O O O O O Hf O Hf O O O O O Hf O O O Hf O O Ti O O Ti O O Ti O Lu O O Ti O Ti O O O Lu O O Ti", "tags": "10101111000111100010000110110000000110011110001110101001110001100001000111221222111212212211122122212112111212222121112212112121112222112121112211111111111111111111111", "positions_angstrom": [[0.427, 2.574, 12.335], [3.743, 7.962, 6.197], [8.011, 6.728, 12.07], [6.683, 7.696, 8.092], [9.295, 7.717, 12.159], [1.239, 7.779, 9.553], [5.387, 9.778, 12.163], [2.706, 5.605, 9.251], [7.82, 4.75, 7.25], [2.595, 2.684, 7.526], [5.491, 1.182, 6.363], [2.825, 0.265, 14.531], [5.554, 5.646, 12.525], [3.768, 9.573, 12.459], [5.79, 9.993, 10.601], [7.615, 5.301, 8.768], [2.109, 6.927, 8.506], [10.08, 1.79, 8.362], [6.073, 6.937, 10.413], [6.416, 6.373, 8.976], [4.412, 10.348, 8.325], [3.906, 3.559, 7.845], [4.159, 0.345, 6.789], [5.466, 0.728, 12.952], [6.087, 8.382, 12.603], [9.396, 4.462, 7.086], [4.221, 3.249, 12.713], [4.096, 1.357, 10.613], [6.806, 7.455, 6.48], [1.114, 6.364, 7.374], [6.284, 1.548, 8.86], [2.072, 2.208, 8.962], [2.573, 7.153, 5.345], [4.028, 4.717, 8.966], [5.128, 5.672, 8.313], [0.08, 1.887, 10.889], [10.447, 8.758, 9.447], [6.64, 1.864, 7.294], [7.368, 5.939, 6.224], [0.47, 4.188, 12.031], [3.345, 9.286, 14.05], [10.218, 10.259, 15.066], [8.745, 9.708, 14.73], [9.496, 8.738, 6.552], [3.752, 9.564, 5.897], [1.523, 3.654, 6.853], [5.368, 4.125, 11.881], [0.674, 1.402, 9.467], [4.706, 4.235, 10.376], [0.493, 5.216, 5.157], [5.289, 5.589, 17.184], [6.892, 3.44, 7.017], [1.903, 1.919, 12.587], [9.544, 8.254, 8.113], [1.056, 6.641, 5.782], [9.54, 8.6, 10.817], [0.624, 10.253, 9.426], [4.601, 8.803, 14.96], [3.296, 7.754, 7.761], [2.926, 1.389, 6.636], [8.011, 1.134, 6.897], [8.984, 8.46, 13.609], [0.207, 5.345, 13.114], [10.473, 7.84, 5.6], [5.292, 7.533, 5.864], [9.605, 1.288, 6.868], [10.063, 10.273, 6.487], [5.148, 0.601, 9.587], [0.107, 3.94, 6.149], [7.954, 8.522, 6.01], [10.096, 2.412, 5.76], [6.402, 6.91, 11.979], [3.374, 3.297, 16.816], [8.549, 5.19, 16.645], [1.986, 3.98, 22.026], [8.705, 0.479, 23.408], [7.48, 9.291, 17.989], [4.704, 7.485, 21.833], [3.458, 0.481, 23.418], [6.119, 2.231, 22.308], [6.054, 9.209, 20.144], [8.705, 6.697, 15.33], [1.986, 2.64, 18.122], [9.956, 3.983, 21.822], [2.11, 9.025, 16.675], [9.955, 0.482, 21.826], [4.754, 2.235, 23.784], [8.743, 9.255, 19.653], [4.704, 0.485, 21.83], [0.872, 5.731, 22.308], [2.194, 8.172, 14.068], [5.656, 5.749, 19.926], [0.699, 2.245, 20.112], [9.953, 7.482, 21.823], [1.985, 7.483, 22.028], [2.123, 5.978, 16.912], [10.003, 2.234, 23.782], [7.563, 9.232, 23.832], [7.562, 5.727, 23.837], [4.814, 7.675, 19.543], [6.119, 9.231, 22.31], [0.414, 7.406, 18.414], [0.516, 5.698, 20.235], [2.312, 2.232, 23.843], [9.474, 7.297, 19.735], [9.999, 0.478, 19.539], [1.009, 2.192, 16.322], [2.313, 9.232, 23.842], [0.692, 9.366, 20.216], [3.457, 7.482, 23.42], [7.234, 0.481, 22.016], [4.704, 3.989, 21.832], [1.984, 0.482, 22.03], [3.614, 9.511, 19.433], [0.872, 2.231, 22.311], [5.899, 2.209, 20.312], [7.14, 5.445, 18.043], [3.908, 6.138, 15.132], [10.004, 9.228, 23.782], [8.708, 7.478, 23.409], [9.89, 3.915, 19.775], [7.561, 2.229, 23.831], [4.942, 0.501, 19.686], [1.875, 8.897, 18.614], [0.871, 9.231, 22.311], [1.349, 0.228, 15.905], [7.235, 3.981, 22.017], [2.884, 4.387, 19.202], [1.16, 0.456, 18.183], [9.964, 2.448, 13.634], [7.231, 7.479, 22.024], [3.457, 3.981, 23.419], [10.003, 5.729, 23.779], [8.707, 3.979, 23.407], [3.656, 1.958, 19.162], [0.501, 4.122, 18.099], [4.754, 5.732, 23.794], [5.64, 3.451, 15.12], [2.311, 5.732, 23.839], [4.797, 3.78, 19.621], [8.717, 2.328, 19.303], [5.534, 8.165, 17.686], [4.756, 9.234, 23.788], [6.117, 5.729, 22.315], [6.688, 6.822, 15.182], [8.493, 5.364, 19.656], [7.581, 1.946, 17.815], [7.921, 7.33, 18.326], [0.08, 7.205, 15.627], [3.666, 1.577, 12.39], [8.22, 8.824, 16.052], [1.386, 5.291, 14.235], [1.784, 6.806, 15.249], [0.09, 6.772, 12.361], [9.923, 3.442, 15.551], [8.79, 0.392, 17.816], [7.747, 0.304, 14.237], [1.723, 5.769, 18.596], [9.362, 5.181, 14.085], [4.445, 4.434, 15.916], [6.249, 0.551, 18.065], [8.13, 2.478, 16.207], [6.438, 3.529, 18.293], [6.88, 2.182, 13.889], [2.917, 7.131, 19.208], [6.724, 3.319, 12.116], [5.151, 7.306, 15.884]]}, "structure_after_r2SCAN": {"cell_angstrom": [10.5, 10.5, 29.0], "elements": "Si Si O O Si O Si O Si Si O O O O O O Si O O Si O O Si O O O O O Si O O O O Si O O Si Si O O Si O Si Si O O Si Si O O O O O O Si O O O O O O O Si O O Si O Si Si O O Si O O O Hf Hf O Hf Hf O Hf Hf O O O O O O Hf O O O O O O O O O Hf Hf O O O Hf Hf O O O Hf O O O O Hf O Hf O O Hf Hf O Hf Hf Hf Hf O O O O O Hf O Hf O O O O O Hf O O O Hf O O Ti O O Ti O O Ti O Lu O O Ti O Ti O O O Lu O O Ti", "tags": "10101111000111100010000110110000000110011110001110101001110001100001000111221222111212212211122122212112111212222121112212112121112222112121112211111111111111111111111", "positions_angstrom": [[0.646, 2.364, 12.214], [3.743, 7.962, 6.197], [8.322, 6.475, 11.76], [6.683, 7.696, 8.092], [9.591, 7.463, 11.904], [1.275, 7.776, 9.553], [5.879, 9.644, 12.008], [2.709, 5.603, 9.252], [7.82, 4.75, 7.25], [2.595, 2.684, 7.526], [5.491, 1.182, 6.363], [3.415, 0.07, 14.178], [5.935, 5.465, 12.44], [4.325, 9.207, 12.266], [6.105, 9.929, 10.425], [7.615, 5.301, 8.768], [2.109, 6.927, 8.506], [10.08, 1.79, 8.362], [6.099, 6.917, 10.42], [6.416, 6.373, 8.976], [4.412, 10.348, 8.325], [3.906, 3.559, 7.845], [4.159, 0.345, 6.789], [5.857, 0.585, 12.812], [6.676, 8.289, 12.488], [9.396, 4.462, 7.086], [4.511, 3.143, 12.774], [4.238, 1.2, 10.692], [6.806, 7.455, 6.48], [1.114, 6.364, 7.374], [6.284, 1.548, 8.86], [2.072, 2.208, 8.962], [2.573, 7.153, 5.345], [4.028, 4.717, 8.966], [5.128, 5.672, 8.313], [0.223, 1.561, 10.881], [10.507, 8.754, 9.37], [6.64, 1.864, 7.294], [7.368, 5.939, 6.224], [0.704, 3.93, 11.756], [3.922, 9.018, 13.839], [10.748, 10.054, 14.595], [9.259, 9.504, 14.292], [9.496, 8.738, 6.552], [3.752, 9.564, 5.897], [1.523, 3.654, 6.853], [5.563, 3.991, 11.755], [0.729, 1.319, 9.377], [4.69, 4.195, 10.38], [0.493, 5.216, 5.157], [5.778, 5.149, 16.778], [6.892, 3.44, 7.017], [2.114, 1.787, 12.634], [9.544, 8.254, 8.113], [1.056, 6.641, 5.782], [9.664, 8.606, 10.764], [0.73, 10.197, 9.2], [5.115, 8.519, 14.835], [3.296, 7.754, 7.761], [2.926, 1.389, 6.636], [8.011, 1.134, 6.897], [9.473, 8.071, 13.436], [0.608, 5.185, 12.749], [10.473, 7.84, 5.6], [5.292, 7.533, 5.864], [9.605, 1.288, 6.868], [10.063, 10.273, 6.487], [5.245, 0.519, 9.568], [0.107, 3.94, 6.149], [7.954, 8.522, 6.01], [10.096, 2.412, 5.76], [6.732, 6.764, 11.876], [4.031, 2.862, 16.295], [9.114, 4.856, 16.333], [2.737, 3.72, 21.571], [9.456, 0.219, 22.953], [8.199, 9.023, 17.678], [5.455, 7.225, 21.378], [4.21, 0.221, 22.963], [6.871, 1.971, 21.853], [6.783, 8.961, 19.698], [9.383, 6.63, 15.267], [2.645, 2.387, 17.666], [10.707, 3.724, 21.367], [2.731, 8.912, 16.241], [10.706, 0.222, 21.371], [5.506, 1.975, 23.329], [9.457, 8.901, 19.291], [5.456, 0.225, 21.375], [1.623, 5.471, 21.853], [2.738, 7.944, 13.766], [6.361, 5.496, 19.531], [1.396, 2.022, 19.678], [10.704, 7.223, 21.368], [2.736, 7.223, 21.573], [2.759, 5.508, 16.41], [10.754, 1.974, 23.327], [8.314, 8.972, 23.377], [8.313, 5.467, 23.382], [5.47, 7.406, 19.224], [6.87, 8.971, 21.855], [1.223, 7.139, 17.963], [1.247, 5.43, 19.789], [3.063, 1.972, 23.388], [10.262, 7.021, 19.253], [10.716, 0.25, 19.147], [1.554, 2.0, 15.906], [3.064, 8.972, 23.388], [1.432, 9.112, 19.767], [4.208, 7.222, 22.965], [7.985, 0.221, 21.561], [5.456, 3.729, 21.377], [2.736, 0.222, 21.575], [4.342, 9.222, 18.987], [1.623, 1.971, 21.856], [6.626, 1.938, 19.839], [7.674, 5.377, 17.604], [4.52, 5.852, 14.703], [10.755, 8.968, 23.327], [9.459, 7.218, 22.954], [10.505, 3.7, 19.334], [8.312, 1.969, 23.376], [5.619, 0.259, 19.234], [2.596, 8.67, 18.149], [1.622, 8.971, 21.856], [1.847, 0.06, 15.488], [7.986, 3.722, 21.563], [3.584, 4.102, 18.714], [1.816, 0.253, 17.756], [10.042, 2.324, 13.411], [7.982, 7.219, 21.569], [4.208, 3.721, 22.964], [10.754, 5.469, 23.324], [9.459, 3.719, 22.952], [4.353, 1.705, 18.71], [1.123, 3.865, 17.675], [5.505, 5.472, 23.339], [6.413, 3.194, 14.757], [3.062, 5.472, 23.384], [5.504, 3.523, 19.15], [9.394, 2.065, 19.003], [6.45, 7.529, 17.457], [5.507, 8.974, 23.334], [6.868, 5.469, 21.86], [7.32, 6.519, 15.002], [9.157, 5.228, 19.218], [8.188, 1.705, 17.539], [8.987, 7.09, 17.521], [0.797, 6.934, 15.353], [3.941, 1.44, 12.476], [8.74, 8.766, 15.677], [1.967, 5.126, 13.645], [2.444, 6.453, 14.779], [0.418, 6.546, 11.906], [10.393, 3.331, 15.325], [9.461, 0.125, 17.538], [8.303, 0.013, 13.588], [2.43, 5.492, 18.11], [9.927, 5.098, 13.895], [5.052, 4.05, 15.387], [6.901, 0.242, 17.638], [8.753, 2.138, 15.96], [7.193, 3.382, 17.928], [7.579, 1.996, 13.375], [3.67, 6.864, 18.61], [6.895, 3.119, 11.724], [5.728, 6.928, 15.583]]}, "run_times": ["melt and quench of 2 cells with the learned potential PET-MAD, 64 runs (167 atoms): 2,076 to 5,847 s each on 4 vCPUs (AMD EPYC, Intel Xeon).", "r²SCAN relaxation, 128 runs (167 atoms): 122 to 1,165 s each on 16 vCPUs (AMD EPYC, Intel Xeon).", "HSE06 single point, 4 runs (167 atoms): 754 to 1,381 s each on 16 vCPUs (Intel Xeon)."]}